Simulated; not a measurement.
{"formula": "LiVMoO4Cl", "space_group": "P2_1/m", "property": "altermagnetism and spin splitting", "method": {"name": "r²SCAN+U (U = 1 eV on V and 2.7 eV on Mo)", "program": "dft", "known_error": "Its classing of a given order agreed with a second analysis for all 137 antiferromagnets in our tests, so it is as sure as the calculated order and structure."}, "notes": ["The remaining notes are on the crystal's structure and ground state.", "In our tests on oxides, the gap in r²SCAN with a U missed measured ones by 0.5 eV on average, and was about as often too wide as too narrow.", "r²SCAN+U can choose the wrong magnetic order, or give one to a crystal that really has none."], "values": {"is_altermagnet": false, "largest_spin_moment_within_a_sphere_μB": 2.05}, "structure": {"cell": {"a": 4.999, "b": 6.979, "c": 6.961, "beta": 91.5}, "sites": [["Li", "2a", 0, 0, 0], ["V", "2e", 0.3047, 0.25, 0.2457], ["Mo", "2e", 0.502, 0.25, 0.7602], ["O", "2e", 0.2512, 0.25, 0.9432], ["O", "2e", 0.3408, 0.25, 0.5347], ["O", "4f", 0.2925, 0.5429, 0.2123], ["Cl", "2e", 0.8031, 0.25, 0.2309]], "relaxed_in": "r²SCAN+U (U = 1 eV on V and 2.7 eV on Mo)", "starting_structure": "a calculated one from the Open Quantum Materials Database"}, "ground_state": {"method": "r²SCAN+U", "program": "dft", "energy_above_hull_meV_per_atom": 125, "magnetic_order": "antiferromagnetic"}, "notes_on_the_results": {"notes": ["In the calculated order, spins are opposed in all of the V–V pairs at 5.00 Å and in half at 5.30 Å. The real crystal's pattern can be another.", "It isn't an altermagnet, since a translation takes one spin's atoms to the other's, which makes the two spins' bands the same at every k-point. None of the orders that were searched is one."]}}